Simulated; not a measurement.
{"formula": "TlGaCl4", "space_group": "Pnma", "property": "orbital make-up of the electronic states", "method": {"name": "r²SCAN+rVV10, with Löwdin's projections of the states", "program": "our DFT code", "known_error": "In our tests on 61 crystals, our DFT code and VASP agreed within 0.05 eV on a centre and 1 point on a share nine times in ten, but another choice of orbitals often changes a share by 10 to 60% of itself, and typically moves a centre by 0.1 eV, or by 0.3 for an early metal's d and 0.7 for a metal's p."}, "notes": ["Our DFT code projects the states on free atoms' orbitals, made orthogonal by Löwdin's method, and our own script averages over energy, so counts and shares are approximate.", "A shell's centre is the mean energy of the middle 80% of its filled states, over all its element's atoms, and its marks are the means around their 10% and 90% points. Its count includes its share of the bonds, so a formally empty shell has one too.", "Energies are from the valence-band top, and states are counted down to −17 eV. A shell may have gaps between its marks, so its centre is a mean and needn't be a level. Weight in a distant band can pull a mark far out, and the centre too.", "The shares of the highest filled and the lowest empty state are means over any states that are degenerate with them. Those within 0.3 eV can differ, since a flatter band nearby can outweigh that state.", "The rest of the states lies in shells that aren't named, such as most elements' outer s, or in no orbital, as between the atoms.", "These states are calculated without spin–orbit coupling, which would split Tl 6p.", "The remaining notes are on the crystal's structure and ground state.", "Without spin–orbit coupling, the gap in r²SCAN+rVV10 of a halide of Tl or Pb is typically about 10% too narrow.", "With spin–orbit coupling a gap in r²SCAN+rVV10 is usually too narrow, so it needn't be nearer the real one than the gap without."], "structure": {"cell": {"a": 10.564, "b": 6.959, "c": 9.275}, "sites": [["Tl", "4c", 0.1923, 0.25, 0.2113], ["Ga", "4c", 0.066, 0.25, 0.6869], ["Cl", "4c", 0.2409, 0.25, 0.5625], ["Cl", "4c", 0.3971, 0.25, 0.9471], ["Cl", "8d", 0.0675, -0.0016, 0.8275]], "relaxed_in": "r²SCAN+rVV10", "starting_structure": "a calculated one from the Materials Project"}, "values": {"filled_shells": {"Tl 6s": {"electrons_per_atom": 2.0, "centre_eV": -2.47, "lower_mark_eV": -3.9, "upper_mark_eV": -0.2}, "Tl 6p": {"electrons_per_atom": 0.6, "centre_eV": null, "lower_mark_eV": null, "upper_mark_eV": -1.0}, "Ga 4s": {"electrons_per_atom": 0.8, "centre_eV": -7.79, "lower_mark_eV": -14.6, "upper_mark_eV": -5.0}, "Ga 4p": {"electrons_per_atom": 1.5, "centre_eV": null, "lower_mark_eV": null, "upper_mark_eV": -2.2}, "Cl 3p": {"electrons_per_atom": 5.4, "centre_eV": -1.5, "lower_mark_eV": -3.7, "upper_mark_eV": -0.5}}, "shares_within_0.3_eV_of_the_valence_band_top_percent": {"Cl 3p": 73, "Tl 6s": 25, "Tl 6p": 1, "the rest": 1}, "shares_within_0.3_eV_of_the_conduction_band_bottom_percent": {"Tl 6p": 36, "Ga 4s": 31, "Cl 3p": 20, "Ga 4p": 1, "the rest": 12}, "shares_of_the_highest_filled_state_percent": {"Cl 3p": 68, "Tl 6s": 30, "the rest": 1}, "shares_of_the_lowest_empty_state_percent": {"Tl 6p": 34, "Ga 4s": 34, "Cl 3p": 21, "the rest": 12}}, "ground_state": {"method": "r²SCAN+rVV10", "program": "our DFT code", "energy_above_hull_meV_per_atom": 0, "magnetic_order": "none"}, "notes_on_the_results": {"notes": ["Part of Tl 6p lies far down, among the s bands, which pull its lower mark down to −14.5 eV, and can pull its centre too, which comes out at −4.21 eV, so neither is given as a value.", "Part of Ga 4p lies far down, among the s bands, which pull its lower mark down to −14.6 eV, and can pull its centre too, which comes out at −6.82 eV, so neither is given as a value."]}, "run_times": {"this_property": ["Our DFT code, r²SCAN+rVV10 single point with density of states (24 atoms, 36 k-points, 288-point k-mesh for the density of states): 72 s on 16 vCPUs (AMD EPYC)."]}}